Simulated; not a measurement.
{"formula": "Ti3NiC", "space_group": "Cmcm", "property": "plasma frequency and Fermi velocity", "method": {"name": "r²SCAN", "program": "The DFT code and BoltzTraP2 26.3.1", "known_error": "In our tests on 28 metals, its plasma frequencies missed the measured ones by 13% in the median and were mostly too high, most of all in the magnets Fe and FeSn, at 1.7 and 2.6 times the measured."}, "notes": ["BoltzTraP2 interpolated the bands from 684 irreducible k-points. The sums over the Fermi surface are at 300 K, without spin–orbit coupling. The plasma frequency is Drude's, unscreened. All electrons are taken to have one mean free path λ, which isn't calculated. Correlations that make electrons heavier are left out."], "values": {"plasma_frequency_eV": 2.66, "rms_fermi_velocity_1e5_m_per_s": 2.29, "resistivity_times_mean_free_path_1e-16_ohm_m2": 17.5, "lowest_plasma_frequency_eV": 1.72, "highest_plasma_frequency_eV": 3.62, "resistivity_times_mean_free_path_along_best_axis_1e-16_ohm_m2": 10.2, "resistivity_times_mean_free_path_along_worst_axis_1e-16_ohm_m2": 36.4}, "structure": {"cell": {"a": 3.052, "b": 10.492, "c": 8.217}, "sites": [["Ti", "4c", 0, 0.0616, 0.25], ["Ti", "8f", 0, 0.3703, 0.0608], ["Ni", "4c", 0, 0.7494, 0.25], ["C", "4a", 0, 0, 0]], "relaxed_in": "r²SCAN", "starting_structure": "a calculated one from the Alexandria database"}, "ground_state": {"method": "r²SCAN", "program": "dft", "energy_above_hull_meV_per_atom": 18, "magnetic_order": "none"}, "notes_on_the_results": {"notes": ["The plasma frequency is 3.62 eV along a, 2.28 along c and 1.72 along b, with a root mean square of 2.66. On their own k-mesh, these sums have 0.68 states per eV and atom at the Fermi level.", "The resistivity times λ is 10.2 × 10⁻¹⁶ Ω m² along a, 21.8 along c and 36.4 along b, with a harmonic mean of 17.5."]}, "run_times": {"this_property": ["r²SCAN single point with band energies, 5 runs (10 atoms, 432 k-points): from 10 s (bands at 120 k-points) to 16 s (bands at 684 k-points) on 16 vCPUs (AMD EPYC), summing to 65 s.", "BoltzTraP2, band interpolation and Boltzmann transport, 3 runs (10 atoms, 8 bands): from 3 s (120 irreducible k-points) to 6 s (684 irreducible k-points) on 4 vCPUs (Intel Xeon), summing to 13 s.", "Together these used 18 vCPU-minutes."]}}